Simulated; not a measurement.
{"formula": "Mg2NiSn2", "space_group": "C2/m", "property": "relaxed structure and formation energy", "method": {"name": "r²SCAN", "program": "dft", "known_error": "On alloys and other crystals with few anions or none in our tests, it missed measured formation enthalpies by 0.05 eV per atom and volumes by 1.5% on average. Its competing phases and elements may have used any of our builds. Put on one zero, their energies agreed within 0.13 meV per atom in nine of ten, but about one magnetic run in fifty ended in another state."}, "notes": ["The values with spin–orbit coupling rest on a further run, with no atom moved. All the others leave it out.", "The hull is built from a list of measured and predicted phases of these elements, in the same method. Most of those were relaxed by a learned potential and then loosely by DFT, which in a few left the potential's cell as it was.", "In our tests the cohesive energies of 22 transition metals missed by 0.4 eV per atom on average, and a compound carries its elements' errors in proportion.", "The states at the Fermi level are averaged over about 0.1 eV.", "A label such as Mg1 counts that element's sites, in the structure's order.", "The formation energy is relative to hcp Mg, ferromagnetic fcc Ni and grey Sn.", "r²SCAN puts grey tin, the reference for Sn, about 0.1 eV per atom too far below white tin, the metal (against the real difference in Mehl et al., arXiv:2010.07168). So a metal's formation energy can be about 0.1 eV too high for each Sn atom, as our fit to measured intermetallics also finds, with a wide scatter. That changes its energy above the hull only where elemental Sn is a competing phase."], "values": {"formation_energy_eV_per_atom": -0.199, "energy_above_hull_meV_per_atom": 44, "cohesive_energy_eV_per_atom": 3.12, "band_gap_eV": 0.0, "states_at_fermi_level_per_eV_per_atom": 0.31, "unenhanced_sommerfeld_coefficient_mJ_per_K2_per_mol_of_atoms": 0.74, "density_g_per_cm3": 5.55, "volume_Å3_per_atom": 20.62, "magnetic_order": "none", "formation_energy_with_spin_orbit_eV_per_atom": -0.198, "band_gap_with_spin_orbit_eV": 0.0, "states_at_fermi_level_with_spin_orbit_per_eV_per_atom": 0.31, "dimensions_of_bonding": 3, "is_polar": false, "nearest_neighbours_Å": {"Ni–Sn": 2.56, "Mg–Ni": 2.73}, "neighbours": {"Mg1": "3 Ni (1 at 2.80 and 2 at 2.97 Å), 7 Sn (2 at 3.10, 2 at 3.21 and 3 at 3.23 Å) and 3 Mg at 3.30 Å", "Mg2": "2 Ni at 2.73 Å, 5 Sn (1 at 2.89, 1 at 2.98 and 3 at 3.00 Å) and 4 Mg (3 at 3.30 and 1 at 3.53 Å)", "Ni": "4 Sn (1 at 2.56, 2 at 2.61 and 1 at 2.64 Å) and 5 Mg (2 at 2.73, 1 at 2.80 and 2 at 2.97 Å)", "Sn1": "1 Ni at 2.56 Å, 6 Mg (1 at 2.89, 3 at 3.00 and 2 at 3.10 Å) and 2 Sn at 3.00 Å", "Sn2": "3 Ni (2 at 2.61 and 1 at 2.64 Å), 6 Mg (1 at 2.98, 2 at 3.21 and 3 at 3.23 Å) and 3 Sn (1 at 3.00 and 2 at 3.07 Å)"}, "lowest_mixture_of_other_formulas": [{"formula": "MgNiSn", "space_group": "Pnma", "share_of_atoms": 0.6, "formation_energy_eV_per_atom": -0.274, "structure_is_from": "Alexandria"}, {"formula": "Mg2Sn", "space_group": "Fm-3m", "share_of_atoms": 0.3, "formation_energy_eV_per_atom": -0.26, "structure_is_from": "the Materials Project"}, {"formula": "Sn", "share_of_atoms": 0.1}], "energy_above_that_mixture_meV_per_atom": 44}, "structure": {"cell": {"a": 9.848, "b": 4.133, "c": 10.233, "beta": 98.2}, "sites": [["Mg", "4i", 0.0873, 0, 0.1846], ["Mg", "4i", 0.4043, 0, 0.3404], ["Ni", "4i", 0.1971, 0, 0.818], ["Sn", "4i", 0.3001, 0, 0.6018], ["Sn", "4i", 0.3622, 0, 0.0457]], "relaxed_in": "r²SCAN", "before_relaxation": {"source": "a guess, made by putting other elements into a known structure and scaling its cell", "space_group": "P-1", "cell": {"a": 4.287, "b": 5.347, "c": 9.917, "alpha": 89.07, "beta": 78.2, "gamma": 66.93}, "sites": [["Mg", "2i", 0.0633, 0.2463, 0.119], ["Mg", "2i", 0.3169, 0.1797, 0.6867], ["Ni", "2i", 0.3874, 0.398, 0.327], ["Sn", "2i", 0.095, 0.7593, 0.551], ["Sn", "2i", 0.355, 0.6755, 0.1071]]}}, "notes_on_the_results": {"notes": ["DFT reaches this structure both by itself and after a learned potential has taken the relaxation's first steps. No distortion of lower symmetry was looked for, except any that an order of spins or orbitals brings, so the crystal may be unstable against one.", "The crystal's relaxation began in space group P-1 with 10 atoms in the primitive cell, and ended within 0.03 Å of the higher symmetry of space group C2/m.", "Another structure of this formula, one from Alexandria in space group I4_1/amd, lies 37 meV per atom above the crystal.", "No lower state came from starting with parallel spins."]}, "run_times": {"relaxation_and_ground_state": ["The learned potential PET-OMat, first guess at the structure, which DFT may not use (10 atoms): 9 s on 4 vCPUs (AMD EPYC).", "r²SCAN single point, 2 runs (10 atoms, 50 k-points, spin-polarised): 17 to 22 s each on 4 vCPUs (Intel Xeon).", "r²SCAN single point, 3 runs (10 atoms, 180 k-points, light settings): from 7 s to 14 s (spin-polarised) on 16 vCPUs, summing to 33 s.", "r²SCAN relaxation, 5 runs (10 atoms): from 8 s (80 k-points, 4 steps) to 34 s (196 k-points, 17 steps) on 16 vCPUs, summing to 1.8 min.", "r²SCAN single point with band energies (10 atoms, 224 k-points, bands at 562 k-points): 19 s on 16 vCPUs (AMD EPYC).", "r²SCAN single point with density of states (10 atoms, 112 k-points, 896-point k-mesh for the density of states): 14 s on 16 vCPUs (AMD EPYC).", "r²SCAN+SOC single point with density of states (10 atoms, 112 k-points, 896-point k-mesh for the density of states): 57 s on 16 vCPUs (AMD EPYC).", "Together these used 65 vCPU-minutes."]}}